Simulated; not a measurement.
{"formula": "Na2GeSiS4", "space_group": "Pmn2_1", "property": "refractive index and optical absorption", "method": {"name": "r²SCAN by independent particles, moved to HSE06's gap, without excitons, local fields, phonons or spin–orbit coupling", "program": "dft", "known_error": "In our tests on 54 crystals with direct gaps over 1.2 eV, it missed the refractive index measured below the gap by 3% on average, while Abbe numbers were about a quarter too high, and absorption near the edge was often only half the measured."}, "notes": ["The onsets share the error of HSE06's gap. In our tests on 150 semiconductors to which it gave 1 to 4 eV, HSE06 missed the measured gap by 0.3 eV on average, and was up to about 1 eV too narrow in ionic ones.", "Coordinates of k are in the reciprocal axes of the conventional cell.", "The remaining notes are on the crystal's structure and ground state.", "The gap in r²SCAN is typically 20 to 30% too narrow, by our tests."], "structure": {"cell": {"a": 9.128, "b": 7.176, "c": 5.817}, "sites": [["Na", "4b", 0.2424, 0.1728, 0], ["Ge", "2a", 0, 0.7005, 0.0264], ["Si", "2a", 0, 0.3549, 0.5563], ["S", "2a", 0, 0.3899, 0.9265], ["S", "2a", 0, 0.6383, 0.4291], ["S", "4b", 0.1951, 0.2099, 0.4797]], "relaxed_in": "r²SCAN", "starting_structure": "a calculated one from the Alexandria database"}, "values": {"refractive_index_at_long_wavelengths": 2.27, "electronic_permittivity": 5.13, "refractive_index_at_589_nm": 2.45, "refractive_index_at_589_nm_by_polarisation": {"along a": 2.8, "along b": 2.21, "along c": 2.31}, "birefringence_at_long_wavelengths": 0.357, "birefringence_at_589_nm": 0.587, "abbe_number": 7.4, "onset_of_direct_absorption_at_1_per_μm_eV": 3.17, "onset_above_band_gap_eV": 0.16, "onset_of_direct_absorption_at_10_per_μm_eV": 3.17, "direct_absorption_at_589_nm_per_μm": 0, "efficiency_of_an_ideal_solar_cell_0.5_μm_thick_by_direct_absorption_percent": 2.8}, "ground_state": {"method": "r²SCAN", "program": "dft", "energy_above_hull_meV_per_atom": 64, "magnetic_order": "none"}, "notes_on_the_results": {"notes": ["Every transition is moved up by 0.50 eV, which makes the least direct gap 3.17 eV, as in HSE06. The band gap in HSE06 is 3.01 eV, and without phonons nothing is absorbed between the two.", "The transition across r²SCAN's least direct gap, at a point near k = (0.5, 0.42, 0.24), is allowed: its Kane energy 2|p|²/m is 4.38 eV, as a mean over polarisations (13 along a, 0.34 along b and 0.10 along c). That is summed over the 2 transitions within about 0.03 eV of the lowest. Another strong transition lies only 0.05 eV higher, and isn't counted.", "The polarisations' onsets lie close together: their spread, from where one reaches 1 per μm to where all do, is 0.06 eV.", "Up to 10 eV, the mean ε₂, smoothed by 0.1 eV, has peaks of 7.8 at 3.3 eV, 5.6 at 5.8 eV and 6.5 at 8.2 eV.", "Sunlight (AM1.5G) offers 1.8 mA/cm² above the band gap of 3.01 eV, of which a film 500 nm thick on a mirror, with no reflection at its front, absorbs 1.1 by direct transitions. With only the radiative loss of a perfect absorber with that gap, a film's efficiency would be 2.8%."]}, "run_times": {"this_property": ["HSE06 single point with band energies (16 atoms, 36 k-points, bands at 10 k-points): 55 s on 16 vCPUs (Intel Xeon).", "r²SCAN single point with independent-particle optics (16 atoms, 54 k-points, 131 bands, k·p interpolation between the k-points): 2.2 min on 4 vCPUs (Intel Xeon).", "r²SCAN single point with independent-particle optics (16 atoms, 54 k-points, 1 k-point for the optics, 32 empty bands): 57 s on 4 vCPUs (Intel Xeon).", "Together these used 27 vCPU-minutes."]}}